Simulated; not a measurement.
{"formula": "C11H12O3", "space_group": "P2_1", "property": "effective masses", "method": {"name": "r²SCAN+rVV10 without spin–orbit coupling or phonons, as the bare bands' conductivity masses, averaged over each edge's carriers at 300 K", "program": "The DFT code and BoltzTraP2 26.3.1"}, "notes": ["A carrier's mass is the harmonic mean over directions.", "The distance to the next band is the least at one k-point, among the states within 0.1 eV of the edge.", "A density-of-states mass gives the effective density of states at 300 K, and can lie under the conductivity mass where a band isn't parabolic.", "Values are capped at 50 mₑ. A heavier mass is only rough, and the interpolation's noise can make it far too light.", "Coordinates of k are in the reciprocal axes of the conventional cell.", "The remaining notes are on the crystal's structure and ground state.", "In a crystal of molecules, the gap in r²SCAN+rVV10 was typically 35 to 45% narrower than by G₀W₀ in our tests."], "structure": {"cell": {"a": 6.765, "b": 7.692, "c": 8.489, "beta": 92.93}, "sites": [["C", "2a", 0.0095, 0, 0.2415], ["C", "2a", 0.0176, 0.265, 0.3991], ["C", "2a", 0.1128, 0.643, 0.7046], ["C", "2a", 0.1496, 0.4859, 0.2573], ["C", "2a", 0.1832, 0.0441, 0.1377], ["C", "2a", 0.2177, 0.2298, 0.0834], ["C", "2a", 0.2206, 0.0244, 0.3094], ["C", "2a", 0.2328, 0.2095, 0.3765], ["C", "2a", 0.2804, 0.3305, 0.2386], ["C", "2a", 0.3665, 0.2289, 0.524], ["C", "2a", 0.3763, 0.2375, 0.9629], ["H", "2a", 0.0262, 0.7558, 0.4791], ["H", "2a", 0.0561, 0.3734, 0.7788], ["H", "2a", 0.0801, 0.2836, 0.03], ["H", "2a", 0.2171, 0.9385, 0.0589], ["H", "2a", 0.3025, 0.9179, 0.364], ["H", "2a", 0.3204, 0.1387, 0.6141], ["H", "2a", 0.3321, 0.1582, 0.8604], ["H", "2a", 0.3601, 0.3607, 0.5718], ["H", "2a", 0.3984, 0.3705, 0.9223], ["H", "2a", 0.4356, 0.3683, 0.2383], ["H", "2a", 0.5193, 0.2006, 0.4975], ["H", "2a", 0.517, 0.1879, 0.0132], ["O", "2a", -0.0028, 0.4436, 0.35], ["O", "2a", 0.1607, 0.6294, 0.2016], ["O", "2a", 0.2903, 0.6617, 0.7284]], "relaxed_in": "r²SCAN+rVV10", "starting_structure": "a measured one from the Crystallography Open Database"}, "values": {"electron_mass_mₑ": 30, "electron_masses_by_direction_mₑ": {"at 3° from a": 17, "along b": 35, "at 3° from the normal to the ab plane": "over 50"}, "electron_density_of_states_mass_mₑ": 16, "effective_density_of_conduction_states_at_300_K_per_cm3": 1.6e+21, "conduction_bottom_at": "zone-boundary point k = (0.5, 0, 0)", "distance_to_the_next_conduction_band_eV": 0.0, "hole_mass_mₑ": 20, "hole_masses_by_direction_mₑ": {"normal to the bc plane": 7.9, "along b": "over 50", "along c": "over 50"}, "hole_density_of_states_mass_mₑ": 17, "effective_density_of_valence_states_at_300_K_per_cm3": 1.7e+21, "valence_top_at": "near k = (0.42, 0, 0.29)", "distance_to_the_next_valence_band_eV": 0.0}, "ground_state": {"method": "r²SCAN+rVV10", "program": "dft", "energy_above_hull_meV_per_atom": 202, "magnetic_order": "none"}, "notes_on_the_results": {"notes": ["Electrons, whose edge lies at the zone-boundary point k = (0.5, 0, 0): 17.0 mₑ at 3° from a, 34.6 along b and 87 at 3° from the normal to the ab plane, with a harmonic mean of 30.2. Their density-of-states mass, with all bands and valleys, is 16.0 mₑ. At the edge's own wavevector, the next band lies 0.05 eV higher. Among the states within 0.1 eV of the edge, that vertical distance falls to zero.", "The valence band comes within 0.02 eV of its top at the zone-boundary point k = (0.5, 0, 0) too.", "Holes, whose edge lies at a point near k = (0.42, 0, 0.29): 7.90 mₑ normal to the bc plane, 64 along b and 130 along c, with a harmonic mean of 20.0. Their band comes within 0.02 eV of that edge at the zone-boundary point k = (0.5, 0, 0), where the gap counts as direct. Their density-of-states mass, with all bands and valleys, is 16.8 mₑ. At the edge's own wavevector, the next band lies 0.04 eV lower. Among the states within 0.1 eV of the edge, that vertical distance falls to zero."], "on_the_method": {"known_error": "We have no test on crystals of molecules or on bands as narrow as its electrons' and holes', whose masses depend strongly on the functional, and whose real carriers often hop as small polarons."}}, "run_times": {"this_property": ["r²SCAN+rVV10 single point with band energies, 5 runs (52 atoms, 24 k-points): from 9 s (bands at 1 k-point) to 70 s (bands at 320 k-points) on 16 vCPUs (AMD EPYC), summing to 3.3 min.", "BoltzTraP2, band interpolation and Boltzmann transport (52 atoms, 4 bands, 129 irreducible k-points): 3 s on 4 vCPUs (AMD EPYC).", "Together these used 53 vCPU-minutes."]}}